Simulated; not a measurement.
{"formula": "BaO", "space_group": "P6_3/mmc", "property": "point defect", "of": {"defect": "interstitial Ba"}, "method": {"name": "r²SCAN supercell at one k-point, searched from several starting structures in PBEsol, relaxed in VASP, given its energies by single points in our DFT code, corrected for its size, and set against HSE06's band edges", "program": "VASP 6.6.1 for the supercells' structures, with our DFT code for their energies, our DFT code for the band edges and the permittivity, and pydefect 0.10.1 for the correction", "known_error": "This sort of defect wasn't checked systematically, but donors' levels deeper than 0.1 eV were 0.4 eV from measured ones on average, and anion vacancies' 0.6 eV; formation energies were 0.5 eV off for Schottky and Frenkel pairs, nearly all in halides, and a like calculation of neutral oxygen vacancies was 0.8 eV off. All those tests but the oxygen vacancies' had VASP's energies for the supercells, and not our DFT code's. The cells weren't relaxed again in our DFT code, which would usually change the energies only slightly."}, "notes": ["Charges from +2 to 0 were calculated, in a supercell of 48 atoms whose images lie 10.1 Å apart. There, at one mean-value k-point, away from Γ, VASP relaxed five defect structures with PBEsol, and then, with r²SCAN, the best at each charge that the defect held. A relaxation stops, often at its first step in the second functional, once it is predicted to gain under 4 meV more in the first or 8 meV in the second, and that gain is counted. One that runs out of steps may have up to 50 meV left. The size correction (after Kumagai and Oba) uses a static permittivity of 16 to 38 by axis.", "The remaining notes are on the crystal's structure and ground state.", "A real form can lie above another if it is made at high pressure or temperature. DFT can also misrank two forms, as r²SCAN puts rutile above anatase, and hcp Co above bcc.", "The gap in r²SCAN is typically 20 to 30% too narrow, by our tests."], "caution": "Some of these results are doubtful; see the notes after them.", "values": {"host_band_gap_eV": 3.81, "stable_charges": [2, 1], "further_charges_may_be_stable": true, "transition_levels": [{"charges": "+2/+1", "above_valence_band_eV": null, "below_conduction_band_eV": null}], "formation_energy_with_fermi_level_at_valence_band_top_eV": {"+2": -1.39, "+1": null}, "formation_energy_with_fermi_level_in_mid_gap_eV": 2.42, "growth_for_these_energies": {"favours_the_defect": "most", "chemical_potentials_from_elements_at_0_K_eV": {"Ba": -0.09}, "in_equilibrium_with": ["solid Ba₂O from our own calculations"]}, "opposite_growth": {"chemical_potentials_from_elements_at_0_K_eV": {"Ba": -4.39}, "in_equilibrium_with": ["O₂ gas at 1000 K and 1 bar"], "adds_to_formation_energy_eV": 4.3}}, "structure": {"cell": {"a": 3.787, "c": 6.616}, "sites": [["Ba", "2c", "1/3", "2/3", 0.25], ["O", "2a", 0, 0, 0]], "relaxed_in": "r²SCAN", "starting_structure": "a calculated one from the Materials Project"}, "ground_state": {"method": "r²SCAN", "program": "our DFT code", "energy_above_hull_meV_per_atom": 15, "magnetic_order": "none"}, "notes_on_the_results": {"notes": ["Aligned by the mean electrostatic potential, HSE06's valence-band top lies 0.70 eV below r²SCAN's, and its conduction-band bottom 0.34 eV above r²SCAN's, whose gap is 2.77 eV with the supercell's settings. Unless it is said below, a deep level stays put while those edges move, so its depth changes by that edge's shift.", "The formation energies and levels are from single points in our DFT code with r²SCAN, at the same k-point, on the structures that VASP relaxed: the perfect cell's and the defect's at a charge of +2. The elements' energies are our DFT code's too, as the chemical potentials are. The structures, the spins, the orbitals that decide which states count, the trapped electron's binding and the band masses are VASP's. So are r²SCAN's own gap and band edges above.", "The level (+2/+1) isn't settled: at a charge of +1, the search for a trapped electron found only one that has at most a quarter of its orbital on any one atom, and whose depth this method can't give. It isn't known whether the defect can turn negative.", "At a charge of +2, it has 3 O at 2.46 Å and 3 Ba at 2.98 Å, and 3 Ba atoms have moved 0.7 Å away from it.", "From its element at 0 K, whatever else that would form, it costs 0.09 eV less.", "These further numbers aren't settled. At a charge of +1 the search for a trapped electron found one that is bound by 0.20 eV, but only 20% of it lies on its leading atom. The distortion that traps the electron costs 0.88 eV, so that its light would peak at 2.72 eV.", "Whether a charge more negative than +1 is stable isn't known, since that turns on an energy that this method can't give.", "These numbers aren't settled, and are only for information. With the Fermi level at the valence-band top, the formation energy came out at 2.35 eV or less at a charge of +1 and 6.14 eV or less at 0. A bound isn't a run's energy, but that of the next charge with a weakly bound carrier added.", "O₂ is taken as no richer than at 1000 K and 1 bar, and all else is at 0 K. With the Fermi level less than 0.70 eV above the valence-band top its energy is below zero, so it would form until it had pushed the Fermi level back.", "Only the nearest neighbours are listed, so longer bonds may be left out. HSE06 often makes so wide a gap too narrow, by a few tenths of an eV or, in the widest, by over 2 eV, so levels may lie further from one edge or both than is given, and one just inside the true gap may be missed. The edges' error also passes into the formation energies of charged states, and of those with a shallow or localised carrier.", "The remaining notes are on the crystal's structure and ground state.", "The crystal lies 15 meV per atom above another structure of this formula, a measured one (COD 9008599) in space group Fm-3m."]}, "run_times": {"this_property": ["Our DFT code, r²SCAN single point, 3 runs: from 4 s (4 atoms, 144 k-points) to 12 s (49 atoms, 1 k-point, charged cell) on 4 vCPUs (Intel Xeon), summing to 22 s.", "Our DFT code, HSE06 single point with band energies (4 atoms, 144 k-points, bands at 1 k-point): 7 s on 16 vCPUs (AMD EPYC).", "Our DFT code, r²SCAN single point with band energies (4 atoms, 320 k-points, bands at 4 k-points): 7 s on 4 vCPUs (Intel Xeon Platinum 8259CL).", "Our DFT code, r²SCAN DFPT Γ-point phonons, permittivity and Born charges with their ground state (4 atoms, 196 k-points, 196-point k-mesh for the density and further k-points of its own for the field's response): 15 s on 4 vCPUs (Intel Xeon 6975P-C).", "pydefect, finite-size charge corrections, 7 runs: 2 to 3 s each on 4 vCPUs (AMD EPYC), summing to 15 s.", "Its runs, timed or not, include those on the perfect crystal, and any on an element, but not those behind its hull of competing phases."]}}